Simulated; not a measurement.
{"formula": "Ag2Au5Ge2", "space_group": "P-1", "property": "optical response and colour of a metal", "method": {"name": "r²SCAN", "program": "dft", "known_error": "In our tests on 21 metals, its reflectance near 633 nm missed the measured one by 4 percentage points in the median, but by 19 to 28 in copper, TiN and AuAl₂, and in an earlier test by 38 in VN."}, "notes": ["The spectrum is that of independent particles, without local fields or spin–orbit coupling. The free electrons' damping isn't calculated, but taken as 0.1 eV. The transitions between bands are smeared by 0.1 eV, and their lifetimes, which would smooth peaks and dips, are left out.", "A reflectance is a flat surface's at normal incidence, and the colour is that of its mirror reflection in daylight. They and ε are means over polarisations. The film is free-standing and has that mean ε, and the sunlight is AM1.5G. The sphere is far smaller than the wavelength, and a value for a range is a mean over photon energy.", "r²SCAN puts the filled d bands of Ag and Au too high, so any transitions from them begin too low, in a true metal by some tenths of an eV.", "The lowest plasmon is taken as the first energy at which ε₁ rises through zero with an ε₂ under 2, or under 5 if that zero is sharp."], "caution": "The crystal's structure or ground state is in some doubt; see the notes after the results.", "structure": {"cell": {"a": 4.733, "b": 5.277, "c": 7.455, "alpha": 72.2, "beta": 88.5, "gamma": 68.5}, "sites": [["Ag", "2i", 0.1395, 0.795, 0.6818], ["Au", "1a", 0, 0, 0], ["Au", "2i", 0.2232, 0.5707, 0.3745], ["Au", "2i", 0.3116, 0.3429, 0.0655], ["Ge", "2i", 0.3762, 0.1889, 0.7394]], "relaxed_in": "r²SCAN", "starting_structure": "a calculated one from the Alexandria database"}, "values": {"unscreened_plasma_energy_of_free_electrons_eV": 4.66, "least_unscreened_plasma_energy_over_polarisations_eV": 3.57, "polarisation_of_plasmon_and_onset": "in the direction in which the crystal conducts best", "lowest_plasmon_eV": null, "interband_onset_eV": null, "reflectance_percent": {"450 nm": 65, "550 nm": 69, "633 nm": 70, "650 nm": 70}, "permittivity_at_633_nm": {"ε1": -15, "ε2": 23}, "interband_ε2": {"0.5 eV": 91, "0.75 eV": 75, "1 eV": 64, "1.25 eV": 46, "1.5 eV": 35, "2 eV": 22, "3 eV": 10, "5 eV": 5.3}, "plasmonic_quality_−ε1/ε2_at_633_nm": 0.65, "colour_CIELAB": {"L*": 86, "a*": 0, "b*": 3, "C*": 3}, "sunlight_absorbed_by_an_opaque_piece_percent": 30, "daylight_through_a_10_nm_film_percent": 21, "width_of_hyperbolic_range_eV": 0.0, "absorption_of_a_small_sphere_in_water_um2_per_um3": {"400 to 700 nm": 14, "700 to 1350 nm": 3.1}, "mean_interband_ε2_from_800_to_2500_nm": 61}, "ground_state": {"method": "r²SCAN", "program": "dft", "energy_above_hull_meV_per_atom": 122, "magnetic_order": "none"}, "notes_on_the_results": {"notes": ["The free electrons' plasma energy is 4.66 eV (5.3 at 22° from a, 5.0 at 59° from c and 3.6 at 31° from c). The plasmon is given for light polarised in the direction in which the crystal conducts best. That polarisation's ε₁ first rises through zero at 10.93 eV, but with an ε₂ of 2.0 that is too damped to count as a plasmon. With such a loss a zero counts only if its width is under a fifth of its energy, and this one's width is more than that energy. That polarisation has no plasmon up to 22 eV.", "For light polarised in the direction in which the crystal conducts best, the ε₂ of the transitions between bands is already over 1 at 0.3 eV, the lowest energy that is looked at, so no onset is given.", "At 633 nm, by axis, ε is −21 + 24i at 4° from a, −20 + 23i at 54° from b and −4.5 + 22i at 34° from c. Depending on the polarisation, the reflectance runs from 60 to 75%, a contrast of 15 points.", "The absorption of a small sphere of it in water has no strong, clear peak between 0.5 and 5 eV, but rises to 87 μm² per μm³ by 5 eV. The sphere's plasmon needs ε₁ near −3.5 and a small ε₂.", "From 0.45 eV to 1.27 eV, ε₁ is negative for one polarisation and positive for another. But to count as hyperbolic it has to be larger in size than ε₂ in both, and no such range is 0.05 eV wide. Within that stretch it comes nearest at 0.76 eV, where ε is −52 + 103i at 35° from b and 12 + 69i at 45° from c.", "The remaining notes are on the crystal's structure and ground state.", "Started from a learned potential's guess instead, DFT relaxes the crystal into another form, with space group P-1 and 18.39 Å³ per atom, which is 12 meV per atom lower, and which the energy above the hull doesn't count."]}, "run_times": {"this_property": ["r²SCAN single point with independent-particle optics (9 atoms, 360 k-points, 131 bands, k·p interpolation between the k-points): 85 s on 16 vCPUs (AMD EPYC)."]}}